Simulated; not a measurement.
{"property": "capture of carriers at a defect's level", "host": "monoclinic HfO₂", "formula": "HfO2", "space_group": "P2_1/c", "defect": "C on a site of O next to Sr on a site of Hf", "symbol": "C_O–Sr_Hf", "level": "(+3/+2)", "lies_on": "site 2 of O's 2 kinds (3 Hf at a mean 2.08 Å in the crystal)", "method": "Every value is calculated by DFT, and not measured, in our plane-wave PAW DFT code. Each is under its method's name: the screened hybrid HSE06; DD-r²SCAN, which is r²SCAN with a share of 1/ε∞ = 0.22 of unscreened exact exchange; the middle-range hybrid HISS; or plain r²SCAN, whose gap is too narrow. The cell has 144 sites, on r²SCAN's lattice, with one mean-value k-point and smooth cutoffs centred on 510 eV (HSE06 and HISS) and 540 eV (DD-r²SCAN and r²SCAN). Each charge's start came from a search of many sites, shapes and spins in r²SCAN and HSE06, on an earlier build. HSE06 relaxed those starts. To find two states that a downhill path joins, one charge's structure is then given the other charge and relaxed. Each method relaxed both states at those spins, and followed each along the line through the minima, with closed shells kept unpolarised. Lower electronic states were searched for at both minima's structures, and not at the other points. The points take a looser SCF tolerance than the default, which moved a test's energy by under 0.2 meV. Where the carrier leaves its orbital on the defect, the difference of the two curves is extended as a straight line. Levels have Kumagai and Oba's correction (Phys. Rev. B 89, 195205), and count from that method's own band edges. The ions beyond the cell are added, as a second vibration that a point charge displaces, to the relaxation energies, Huang–Rhys factors, light, barriers and cross-sections. Cross-sections follow Alkauskas, Yan and Van de Walle (Phys. Rev. B 90, 075202), on each method's anharmonic curves. All take HSE06's electron–phonon coupling with the bands within 26 meV of the edge, uncorrected for the cell's charge, and a point charge's Sommerfeld factor at HSE06's harmonic mean mass. That analysis is by our own code. There is no spin–orbit coupling, dispersion term, vibrational entropy or narrowing of the gap by vibrations.", "lab_check": {"result": "This kind missed most of the marks that were set before it was compared with measurements. Only its levels passed. The figures are HSE06's, mostly for Si, Ge and GaN, and no gate oxide or silicon nitride was checked.", "levels": "Passed in HSE06 and DD-r²SCAN, and missed in the other two. 55 of 57 were found, and missed by 0.13 eV on average (10% of the gap), and by up to 0.67. DD-r²SCAN's missed by 0.13, HISS's by 0.18 and r²SCAN's by 0.28. Differences within a host missed by 0.14 eV, which is 90% of their mean size, though those over 0.2 eV had the right sign in 93% of pairs. The only three in oxides (Ga₂O₃ and ZnO) were all about 0.4 eV too shallow (34 to 71% of their depth). HSE06's gaps of GaN and AlN are 8% too narrow, and the other hybrids' 5 to 16% too wide. Oxides' gaps may be further off.", "relaxation_energies": "Missed. 20 were too large by 0.17 eV on average (53% of the measured mean), as an offset and not a factor, and the other hybrids' were larger still. In GaN about 0.07 eV of that comes from how the measured ones are defined. Changes within a host were good to 28%, and those over 0.1 eV had the right sign in 96% of pairs. Ten phonon energies were 37% too low, largely as they leave out the ions beyond the cell.", "light": "Missed. All 16 energies were too low, by 0.45 eV on average (17%; DD-r²SCAN's missed by 12% and HISS's by 11%) and by up to 1.3 in ZnO, though changes over 0.2 eV within a host all had the right sign. Ten widths in GaN were within 11% on average, but their order was unreliable.", "cross_sections": "Missed badly. 30 of 44 got a value. The 16 that release under three times their relaxation energy were off by a median factor of 10, and by up to 10⁵. The other 14 were off by a median factor of about 6,000, and by up to 10¹⁰ or more, nearly all too low, as were all 7 at attractive centres.", "barriers": "Missed. The cross-sections' own had a value for only 11, which missed by 0.02 eV on average, or as much as their size. Of the 16 classical barriers on the curves, 8 were under 0.1 eV, and the rest were 0.12 to 2.3 eV. So a high barrier or a small cross-section here doesn't show that the real capture is slow."}, "known_error": "A random sample, of 69 levels of 25 defects, was repeated in HSE06 in a cell about twice as large, at one k-point. In gaps over 2 eV the levels moved by 0.3% of the gap on average, the relaxation energies by 1.5% of their mean and the barriers by 5% of theirs. In narrower gaps those were 1.3%, 7% and 27%, the last mostly in a few cases. Cross-sections typically moved under twofold, but at worst by over 10⁵ (in Ge). By the later, fuller set of those repeats, about one in nine distances between the minima, and one in seven Huang–Rhys factors, moved by 10% or more. Searching 26 crossings in all coordinates changed their barriers by about 20% of their mean, and lowered 5 by over 0.1 eV. In a small cell, VASP's HSE06 repeated 172 sums of the two relaxation energies to 0.3% of their mean in the wider gaps, and to 0.5% in the narrower. In one more it ended in another electronic state, and was 55% higher. A barrier that rests on an extended curve is rough. Searching 61 defects again, with three times the random moves, found a lower state at 7 of their 183 stable charges (4%).", "definitions": "Q is the mass-weighted distance along the straight line from the higher charge's minimum (x = 0) to the lower's (x = 1). A charge's relaxation energy is its energy at the other's structure above its own minimum. Its phonon energy is from the cell's curvature along Q about that minimum, and its Huang–Rhys factor counts the phonons in its relaxation. A barrier on the curves is the least classical energy at which the two states meet, with the carrier at its band's edge. Tunnelling or a crossing off the line can make a real activation energy far lower, and a repulsive centre's field adds to it. Marcus's is (released − λ)²/4λ, for the mean relaxation energy λ, where the two are within twofold. A capture is inverted if it releases more than the final charge's relaxation energy. Light's energies are vertical ones, between the level and that band's edge. They're given where they lie in the gap and both charges keep the carrier on the defect, and don't show that it glows. A width is at half height, for a Gaussian. It takes one vibration along the line for all those in the cell, and so is narrower than they would give wherever soft and stiff ones both take part. A cross-section is for direct capture by many phonons alone, into one final structure, and is the coefficient over √(3kT/m), with the density-of-states mass. It leaves out capture through excited or hydrogen-like states, other vibrations, Auger capture and light, so a real one can be far larger. The carrier is taken to be in its band, though many oxides trap holes by themselves. A host's atom between the sites, with an empty site beside it, has sometimes just swung aside by about 1 Å, with its bonds whole. A small v is a vacancy.", "notes_with_values_in_HSE06_unless_they_name_another_method": ["In this host HSE06 traps a hole with no defect, about 0.11 eV from its band's edge. So a defect binds one only by as much as its level is deeper than that.", "Some of these results are doubtful; see the notes after them."], "band_gap_eV": {"HSE06": 5.72, "DD-r²SCAN": 6.58, "HISS": 6.58, "r²SCAN": 4.59}, "level_above_valence_band_eV": {"HSE06": 0.98, "DD-r²SCAN": 1.44, "HISS": 1.45, "r²SCAN": 0.36}, "distance_between_the_minima_u½Å": {"HSE06": 2.94, "DD-r²SCAN": 3.06, "HISS": 3.14, "r²SCAN": 2.78}, "longest_move_of_an_atom_Å": {"HSE06": 0.2, "DD-r²SCAN": 0.21, "HISS": 0.22, "r²SCAN": 0.18}, "part_of_each_relaxation_energy_from_ions_beyond_the_cell_eV": 0.28, "states": [{"charge": 3, "net_spin_μB": 1, "structure_in_HSE06": "One C lies between the sites, with 2 O at 1.24 to 1.26 Å and 2 Hf at 2.56 to 2.66 Å. One Sr lies 0.36 Å from a 7-fold site of Hf, with 7 O at 2.26 to 3.01 Å. A 3-fold site of O is empty, 3.83 Å from the C and 1.76 Å from the Sr. Those two atoms are 3.11 Å apart.", "relaxation_is_a_rough_one_from_an_extended_curve_in": "r²SCAN", "relaxation_energy_eV": {"HSE06": 1.2, "DD-r²SCAN": 1.32, "HISS": 1.46, "r²SCAN": 0.98}, "phonon_energy_meV": {"HSE06": 31, "DD-r²SCAN": 32, "HISS": 32, "r²SCAN": 30}, "Huang_Rhys_factor": {"HSE06": 33.0, "DD-r²SCAN": 36.0, "HISS": 40.0, "r²SCAN": 27.0}}, {"charge": 2, "net_spin_μB": 0, "structure_in_HSE06": "One C lies between the sites, with 2 O at 1.29 to 1.33 Å and 2 Hf at 2.38 to 2.58 Å. One Sr lies 0.33 Å from a 7-fold site of Hf, with 7 O at 2.26 to 3.03 Å. A 3-fold site of O is empty, 3.75 Å from the C and 1.78 Å from the Sr. Those two atoms are 2.99 Å apart.", "relaxation_energy_eV": {"HSE06": 1.59, "DD-r²SCAN": 1.72, "HISS": 1.82, "r²SCAN": 1.43}, "phonon_energy_meV": {"HSE06": 37, "DD-r²SCAN": 38, "HISS": 38, "r²SCAN": 37}, "Huang_Rhys_factor": {"HSE06": 39.0, "DD-r²SCAN": 41.0, "HISS": 43.0, "r²SCAN": 35.0}}], "electron_capture": {"reaction": "C_O–Sr_Hf(+3) + e⁻ → C_O–Sr_Hf(+2)", "centre": "attractive", "energy_released_eV": {"HSE06": 4.74, "DD-r²SCAN": 5.14, "HISS": 5.13, "r²SCAN": 4.22}, "Marcus's_barrier_eV": {"HSE06": 2.0, "DD-r²SCAN": 2.16, "HISS": 1.86, "r²SCAN": 1.9}, "emitted_light_eV": {"HSE06": 3.15, "DD-r²SCAN": 3.43, "HISS": 3.31, "r²SCAN": 2.8}, "its_width_at_0_K_eV": {"HSE06": 0.63, "DD-r²SCAN": 0.64, "HISS": 0.66, "r²SCAN": 0.61}, "absorbed_light_that_frees_the_carrier_eV": {"DD-r²SCAN": 6.46}, "doubts_on_the_cross_section": "An attractive centre often captures much faster through its hydrogen-like states.", "direct_multiphonon_cross_section_at_300_K_cm²": {"HSE06": "under 1e-24", "DD-r²SCAN": "under 1e-24", "HISS": "under 1e-24", "r²SCAN": "under 1e-24"}, "in_HSE06": {"coupling_eV_per_u½Å": 0.0054, "coupling_taken_at": "C_O–Sr_Hf(+2)", "Sommerfeld_factor_at_300_K": 31.0}}, "hole_capture": {"reaction": "C_O–Sr_Hf(+2) + h⁺ → C_O–Sr_Hf(+3)", "centre": "repulsive", "energy_released_eV": {"HSE06": 0.98, "DD-r²SCAN": 1.44, "HISS": 1.45, "r²SCAN": 0.36}, "barrier_rests_on_an_extended_curve_in": "DD-r²SCAN", "barrier_on_the_curves_eV": {"HSE06": 0.02, "DD-r²SCAN": 0.0, "HISS": 0.0}, "Marcus's_barrier_eV": {"HSE06": 0.03, "DD-r²SCAN": 0.0, "HISS": 0.01, "r²SCAN": 0.15}, "emitted_light_eV": {"DD-r²SCAN": 0.12}, "absorbed_light_that_frees_the_carrier_eV": {"HSE06": 2.57, "DD-r²SCAN": 3.15, "HISS": 3.26, "r²SCAN": 1.79}, "doubts_on_the_cross_section": "A point charge overstates the repulsion of so heavy or weakly screened a carrier.", "direct_multiphonon_cross_section_at_300_K_cm²": {"HSE06": 2e-19, "DD-r²SCAN": 3.5e-19, "HISS": 3.7e-19, "r²SCAN": 3.2e-21}, "its_range_among_the_hybrids_in_decades": 0.3, "in_HSE06": {"coupling_eV_per_u½Å": 0.038, "coupling_taken_at": "C_O–Sr_Hf(+3)", "Sommerfeld_factor_at_300_K": 6.9e-06, "coefficient_at_300_K_cm³_per_s": 1.4e-12, "cross_section_cm²": {"150 K": 5.9e-21, "450 K": 1e-18}, "its_activation_energy_near_300_K_eV": 0.11}}, "agreement_between_methods": {"the_level_lies": {"in the gap's lower half": "HSE06, DD-r²SCAN, HISS and r²SCAN"}, "the_lower_barrier_on_the_curves_is": {"the hole's": "HSE06, DD-r²SCAN, HISS and r²SCAN"}, "the_electron's_capture_is": {"inverted": "HSE06, DD-r²SCAN, HISS and r²SCAN"}, "the_hole's_capture_is": {"not inverted": "HSE06, HISS and r²SCAN", "inverted": "DD-r²SCAN"}, "range_of_λ_among_the_hybrids_as_percent_of_its_mean": 16}, "atoms_in_HSE06": {"orbital_that_takes_the_carrier": "By Löwdin's projections at x = 0.5 and one k-point, which can make like atoms differ, it has 40% on C1 (mostly p), 11% on O8 (mostly p), 8% on O1 (mostly p), 8% on O6 (mostly p), 7% on O2 (mostly p) and 6% on Hf4 (mostly d), and 2% on the half of the atoms that is furthest from the defect.", "bonds_and_near_distances_that_change_most_Å_from_+3_to_+2": ["Hf4–C1 2.658 → 2.382", "Hf4–O11 2.162 → 2.259", "O1–Hf3 2.263 → 2.168", "O10–Hf4 2.240 → 2.331", "O6–Hf5 2.157 → 2.075", "O2–C1 1.262 → 1.332"], "columns": "atom | place at x = 0, in Å from the defect's middle | move to x = 1, in Å | moments at x = 0 and 1, in μB | Bader charges likewise", "nearest_atoms": ["C1 | -0.02 2.24 0.20 | -0.05 -0.10 0.12 | 0.45 0.00 | 1.69 1.21", "Sr1 | -0.77 -0.74 -0.26 | -0.01 0.03 0.00 | 0.01 0.00 | 1.62 1.61", "O1 | 0.24 1.37 -0.64 | 0.05 -0.01 -0.01 | 0.11 0.00 | -1.31 -1.35", "O2 | 0.60 3.34 0.17 | -0.02 -0.05 0.02 | 0.10 0.00 | -1.32 -1.34", "O3 | 2.73 -1.93 0.83 | 0.00 -0.01 0.00 | 0.00 0.00 | -1.43 -1.43", "O4 | -1.79 -2.07 -1.77 | 0.01 0.00 0.00 | 0.00 0.00 | -1.39 -1.39", "Hf1 | 2.08 -3.20 -0.75 | 0.00 0.00 0.01 | 0.00 0.00 | 2.73 2.73", "O5 | -2.16 -2.11 1.03 | 0.00 -0.01 0.00 | 0.00 0.00 | -1.39 -1.39", "O6 | -1.99 3.25 0.97 | -0.10 0.06 0.02 | 0.10 0.00 | -1.35 -1.38", "Hf2 | 1.60 -0.76 2.16 | 0.00 -0.02 0.02 | 0.01 0.00 | 2.71 2.70", "O7 | 1.06 -2.10 -2.23 | 0.00 -0.01 0.00 | 0.00 0.00 | -1.40 -1.40", "O8 | -0.06 0.26 1.80 | -0.05 -0.17 0.09 | 0.07 0.00 | -1.32 -1.33", "O9 | -1.99 0.68 -1.94 | -0.02 0.00 0.00 | 0.00 0.00 | -1.39 -1.40", "Hf3 | 2.35 2.17 -0.77 | -0.06 0.01 0.03 | 0.01 0.00 | 2.71 2.73", "Hf4 | -1.38 1.70 2.42 | 0.07 0.02 -0.11 | 0.04 0.00 | 2.76 2.74", "O10 | -2.47 3.26 3.60 | 0.00 0.02 0.00 | 0.00 0.00 | -1.40 -1.40", "O11 | -2.95 0.60 3.42 | 0.00 0.01 -0.03 | 0.00 0.00 | -1.40 -1.41", "Hf5 | -3.59 4.29 1.98 | -0.02 0.01 0.01 | 0.01 0.00 | 2.77 2.77"]}, "curves_in_HSE06": {"columns": "x | Q in u½Å | the cell's energy in eV above its own minimum, of C_O–Sr_Hf(+3) | of C_O–Sr_Hf(+2). Brackets mark a point that the curve leaves out, as one charge's electrons are changing their state there or before it, and a dash one that wasn't obtained.", "points": ["-1.60 | -4.69 | 2.593 | (7.180)", "-1.17 | -3.43 | 1.397 | 5.385", "-0.77 | -2.25 | 0.600 | 3.763", "-0.37 | -1.10 | 0.143 | 2.382", "0.00 | 0.00 | 0.000 | 1.308", "0.25 | 0.73 | 0.063 | 0.753", "0.50 | 1.47 | 0.247 | 0.342", "0.75 | 2.20 | 0.540 | 0.087", "1.00 | 2.94 | 0.920 | 0.000", "1.32 | 3.87 | (1.413) | 0.149", "1.63 | 4.80 | – | 0.611", "1.95 | 5.73 | – | 1.411", "2.28 | 6.68 | – | 2.613"]}, "host_crystal": {"primitive_cell_Å": ["5.1136 0.0000 -0.0068", "0.0000 5.1816 0.0000", "-0.8647 0.0000 5.2237"], "supercell_matrix": [[-1, 2, -1], [1, 2, 1], [2, -1, -1]], "nearest_image_Å": 12.4, "means_over_directions_in_r²SCAN": {"optical_permittivity": 4.55, "static_permittivity": 17.6, "mean_longitudinal_optical_phonon_meV": 83}, "masses_of_one_band_and_valley_in_HSE06": {"electron": {"density_of_states": 1.6, "harmonic_mean": 1.3}, "hole": {"density_of_states": 3.1, "harmonic_mean": 2.7}}}, "notes_on_the_results": {"notes_with_values_in_HSE06_unless_they_name_another_method": ["This C_O–Sr_Hf(+3) lies 0.93 eV above the lowest that was found at that charge, and so is metastable. The level between the two charges' lowest states is at 1.91 eV from the valence band's edge.", "In C_O–Sr_Hf(+3), C has left its site.", "C_O–Sr_Hf(+3) is never the lowest charge (a negative U), by at least 0.50 eV: +4 and +2 are equal at 2.41 eV from the valence band's edge.", "In C_O–Sr_Hf(+2), C has left its site."]}, "run_times": ["HSE06 relaxation and search for lower electronic states in our DFT code, 4 runs (144 atoms): 32 to 42 s each on one H100.", "HSE06 in our DFT code: both charges' relaxations, the points of both curves, and the searches for lower electronic states (144 atoms): 232 s on one H100.", "HSE06 relaxation of the perfect supercell, and band edges in the primitive cell, in our DFT code (144 atoms): 19 s on one H200.", "HSE06 electron–phonon couplings with the band edges in our DFT code (144 atoms): 182 s on one H100.", "DD-r²SCAN in our DFT code: both charges' relaxations, the points of both curves, and the searches for lower electronic states (144 atoms): 259 s on one H100.", "DD-r²SCAN relaxation of the perfect supercell, and band edges in the primitive cell, in our DFT code (144 atoms): 17 s on one H200.", "HISS in our DFT code: both charges' relaxations, the points of both curves, and the searches for lower electronic states (144 atoms): 305 s on one H100.", "HISS relaxation of the perfect supercell, and band edges in the primitive cell, in our DFT code (144 atoms): 49 s on one H200.", "r²SCAN in our DFT code: both charges' relaxations, the points of both curves, and the searches for lower electronic states (144 atoms): 1,131 s on 32 vCPUs (Intel Xeon 6975P-C).", "r²SCAN relaxation of the perfect supercell, and band edges in the primitive cell, in our DFT code (144 atoms): 20 s on 32 vCPUs (AMD EPYC)."]}